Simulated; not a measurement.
{"formula": "C12H9Cl5FeN3P3", "space_group": "P2_1/m", "property": "magnetic ground state among collinear orders", "method": {"name": "r²SCAN+rVV10", "program": "dft", "known_error": "On insulators without a U in our tests, it told rightly whether a magnet has a net moment or is an antiferromagnet in 124 of 135, missed measured ordered moments by 0.4 μB on average, and gave an order to 9 of 22 that really have none. Its competing phases and elements may have used any of our builds. Put on one zero, their energies agreed within 0.13 meV per atom in nine of ten, but about one magnetic run in fifty ended in another state."}, "notes": ["In a crystal of molecules, the gap in r²SCAN+rVV10 was typically 35 to 45% narrower than by G₀W₀ in our tests."], "structure": {"cell": {"a": 8.073, "b": 8.975, "c": 13.247, "beta": 106.02}, "sites": [["Fe", "2e", 0.1476, 0.25, 0.4278], ["C", "2e", 0.3137, 0.25, 0.5762], ["C", "2e", 0.8125, 0.25, 0.6101], ["C", "2e", 0.855, 0.25, 0.5286], ["C", "2e", 0.9003, 0.25, 0.4343], ["C", "4f", 0.0112, 0.6706, 0.709], ["C", "4f", 0.0627, 0.6199, 0.6205], ["C", "4f", 0.3395, 0.1215, 0.5191], ["C", "4f", 0.3819, 0.1706, 0.4268], ["P", "2e", 0.8132, 0.25, 0.7388], ["P", "4f", 0.3764, 0.5967, 0.15], ["N", "2e", 0.5563, 0.25, 0.8833], ["N", "4f", 0.2638, 0.5987, 0.2305], ["H", "2e", 0.2746, 0.25, 0.648], ["H", "4f", 0.0295, 0.1, 0.2363], ["H", "4f", 0.0736, 0.5056, 0.5977], ["H", "4f", 0.3266, 0.0069, 0.5402], ["H", "4f", 0.4008, 0.0993, 0.3655], ["Cl", "2e", 0.0733, 0.25, 0.8138], ["Cl", "4f", 0.2491, 0.0149, 0.02], ["Cl", "4f", 0.4202, 0.5365, 0.792]], "relaxed_in": "r²SCAN+rVV10", "starting_structure": "a measured one from the Crystallography Open Database"}, "values": {"magnetic_order": "none", "kind_of_order_is_decided_in_this_method": true, "net_moment_μB_per_formula_unit": 0.0}, "ground_state": {"method": "r²SCAN+rVV10", "program": "dft", "energy_above_hull_meV_per_atom": 311}, "notes_on_the_results": {"notes": ["No moments survive from a start with parallel spins."]}}